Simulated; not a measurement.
{"formula": "SiTe2", "space_group": "P2_1/c", "property": "spin–orbit splittings at the band edges", "method": {"name": "r²SCAN with spin–orbit coupling", "program": "dft", "known_error": "In our tests on 11 semiconductors with no atom heavier than tellurium, r²SCAN's split-off energies were typically 5% under the measured ones (in Carrier and Wei, arXiv:cond-mat/0403409), while its gaps are usually too narrow, and its spin splittings have had only one test against measurement (Sakano et al., arXiv:1205.3005)."}, "notes": ["The bands, and so the gap, were made self-consistent with spin–orbit coupling, with no atom moved.", "The crystal has an inversion, which with time reversal keeps every level twofold, so no band's spins are split.", "Coordinates of k are in the reciprocal axes of the conventional cell.", "The remaining notes are on the crystal's structure and ground state.", "Without spin–orbit coupling, a narrow gap in r²SCAN+rVV10 of a compound of Sb, Te, Hg or Tl can be too wide as well as too narrow.", "With spin–orbit coupling a gap in r²SCAN+rVV10 is usually too narrow, so it needn't be nearer the real one than the gap without."], "caution": "Some of these results are doubtful; see the notes after them.", "structure": {"cell": {"a": 6.697, "b": 9.222, "c": 6.615, "beta": 98.33}, "sites": [["Si", "4e", 0.1218, 0.1346, 0.1179], ["Te", "4e", 0.2521, 0.6063, 0.5048], ["Te", "4e", 0.2538, 0.132, 0.4941]], "relaxed_in": "r²SCAN+rVV10", "starting_structure": "a guess, made by putting other elements into another crystal's structure, and relaxing or resizing it with learned potentials"}, "values": {"r²SCAN_gap_without_the_coupling_eV": 0.98, "r²SCAN_gap_with_the_coupling_eV": 0.81, "valence_top_at": "Γ", "conduction_bottom_at": "near k = (0.43, 0.01, −0.34)", "valence_spin_splitting_meV": 0, "valence_spin_splitting_coefficient_α_eV_Å": 0, "conduction_spin_splitting_meV": 0, "conduction_spin_splitting_coefficient_α_eV_Å": 0}, "ground_state": {"method": "r²SCAN+rVV10", "program": "dft", "energy_above_hull_meV_per_atom": 7, "magnetic_order": "none"}, "notes_on_the_results": {"notes": ["Without the coupling, the valence edge at Γ has three levels within 424 meV. With it, the second pair of levels there lies 296 meV lower than the first, and the third 597 meV lower. The closest fit to one threefold level has a split-off energy of 335 meV. That doesn't count as a value, since levels so far apart may be unrelated, and fit by chance.", "Without the coupling, the conduction edge isn't a threefold level that lies clear of the other bands, so it gets no split-off energy.", "The remaining notes are on the crystal's structure and ground state.", "The crystal lies 7 meV per atom above another structure of this formula, one built by analogy with a form of SiS₂, in space group P2_1/c too, whose strongest bonds, judged by their lengths, form a three-dimensional network."]}, "run_times": {"this_property": ["r²SCAN single point, 2 runs (12 atoms): 13 s (24 k-points) and 27 s (96 k-points) on 4 vCPUs (AMD EPYC).", "r²SCAN single point with band energies, 2 runs (12 atoms, 24 k-points): 7 s (bands at 41 k-points) and 12 s (bands at 47 k-points) on 16 vCPUs (AMD EPYC).", "r²SCAN single point with band energies (12 atoms, 24 k-points, bands at 34 k-points): 22 s on 4 vCPUs (AMD EPYC).", "r²SCAN+SOC single point with band energies (12 atoms, 24 k-points, with a search for the band edges over many further k-points): 50 s on 16 vCPUs (AMD EPYC).", "Together these used 23 vCPU-minutes."]}}